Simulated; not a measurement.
{"formula": "Au2AsP2", "space_group": "C2/m", "property": "Mössbauer parameters", "of": {"nucleus": "197Au"}, "method": {"name": "r²SCAN", "program": "dft", "known_error": "Those of linear gold(I) were 11 to 38% too small, and those of square-planar gold(III) up to 1.9 mm/s off, most of all where the measured one is near zero."}, "notes": ["Spin–orbit coupling is left out, which can move the gradients at and beside Au. In our tests it moved some heavy elements' by next to nothing, and Bi's in Bi₂Se₃ by over half.", "The line was fitted to shifts from −1.47 to +2.45 mm/s, so one outside that range may be further off."], "caution": "The crystal's structure or ground state is in some doubt; see the notes after the results.", "structure": {"cell": {"a": 5.94, "b": 14.712, "c": 4.866, "beta": 109.23}, "sites": [["Au", "4e", 0.25, 0.25, 0], ["Au", "4h", 0, 0.1194, 0.5], ["As", "4i", 0.2952, 0, 0.0209], ["P", "8j", 0.175, 0.3729, 0.6723]], "relaxed_in": "r²SCAN", "starting_structure": "a calculated one, made by putting other elements into a structure from the Materials Project or the Crystallography Open Database and relaxing it with the learned potential PET-OMat"}, "values": {"sites": {"Au1": {"isomer_shift_mm_per_s": null, "quadrupole_splitting_mm_per_s": -4.93, "Vzz_1e21_V_per_m2": -45.9, "asymmetry": 0.28, "Vzz_axis": "towards a neighbouring P"}, "Au2": {"isomer_shift_mm_per_s": null, "quadrupole_splitting_mm_per_s": -5.46, "Vzz_1e21_V_per_m2": -51.5, "asymmetry": 0.06, "Vzz_axis": "towards a neighbouring P"}}}, "ground_state": {"method": "r²SCAN", "program": "dft", "energy_above_hull_meV_per_atom": 0, "magnetic_order": "none"}, "notes_on_the_results": {"notes": ["The parameters are for atoms at rest. Velocities are for the γ ray of 77.3 keV. The splitting has the sign of eQVzz, for the ground level's tabulated quadrupole moment Q of +547 mb (Stone, IAEA, INDC(NDS)-0833, 2021). A site's number counts its element's sites in the structure's order.", "At Au1 the isomer shift comes out as +2.89 mm/s.", "At Au2 the isomer shift comes out as +3.43 mm/s.", "By Löwdin's projections in the DFT code, Au1's d orbitals hold 9.67 electrons, and dxy + dx²−y² − (dxz + dyz)/2 − dz² is +0.21, with z along the axis of Vzz; Au2's d orbitals hold 9.65 electrons, and dxy + dx²−y² − (dxz + dyz)/2 − dz² is +0.21, with z along the axis of Vzz. These counts move charge from anions to cations, so they compare only between sites with like neighbours, and to about 0.03 electron. A positive imbalance makes Vzz more positive, but uneven p orbitals, which aren't counted, often outweigh it.", "The isomer shift is against a source in Pt, from the density at the nucleus by a straight line that is fitted to the measured shifts of 12 sites. It misses those by nearly a fifth of their range, so the shift isn't given as a value.", "The remaining notes are on the crystal's structure and ground state.", "The ground state's bands, in r²SCAN, touch or overlap only slightly, and that functional can close a real gap."]}, "run_times": {"this_property": ["r²SCAN single point with electric field gradients (10 atoms, 2,058 k-points): 46 s on 16 vCPUs (Intel Xeon).", "r²SCAN single point with electric field gradients on a coarser k-mesh as a check (10 atoms, 1,050 k-points): 74 s on 4 vCPUs (Intel Xeon).", "r²SCAN single point (10 atoms, 525 k-points): 15 s on 16 vCPUs (AMD EPYC).", "Together these used 21 vCPU-minutes."]}}